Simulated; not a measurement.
{"formula": "NaUO(PO4)", "space_group": "C2/c", "property": "Bader charges", "method": {"name": "r²SCAN+U (U = 1 eV on uranium), with Bader's analysis of the density", "program": "our DFT code", "known_error": "In our tests on over 100 crystals, our DFT code's and VASP's mean charges of an element differed by 0.01 e in the median, and by about 0.3 e at most, in perchlorates, where our DFT code's match a calculation with all the electrons."}, "notes": ["Sites are numbered by element in the order of the structure's list, and are given only where an element's atoms differ by 0.05 e or more.", "A Bader charge is not an oxidation state: in a salt it's usually smaller, and in an alloy it also counts how the atoms share the space.", "Our own script averages the atoms' charges, and gives any maximum of the density on a bond between two like atoms of a non-metal or metalloid to those atoms.", "The values leave out spin–orbit coupling.", "The remaining notes are on the crystal's structure and ground state.", "The ground state's moments on uranium are the spins alone, without the orbital moments that spin–orbit coupling brings. The real moments on uranium, and their order, may be quite different, or they may vanish.", "In our tests on UO₂, CeO₂ and CeF₃, the gap in r²SCAN+U was about 1 to 3 eV too narrow (against the measured gaps in Chen and Kaltsoyannis, J. Phys. Chem. C 126, 11426, 2022; Lukens et al., Chemical Science, 2023; and Itoh et al., Journal of Luminescence, 2009).", "With spin–orbit coupling a gap in r²SCAN+U is usually too narrow, so it needn't be nearer the real one than the gap without.", "r²SCAN+U can choose the wrong magnetic order, or give one to a crystal that really has none."], "values": {"mean_charges_e": {"Na": 0.91, "U": 2.67, "P": 3.87, "O": -1.49}, "charges_of_unlike_sites_e": {"O1": -1.24, "O2": -1.55, "O3": -1.55}, "mean_basin_volumes_Å3": {"Na": 9.8, "U": 17.6, "P": 2.9, "O": 17.5}}, "structure": {"cell": {"a": 7.195, "b": 9.074, "c": 7.839, "beta": 112.95}, "sites": [["Na", "4e", 0, 0.3384, 0.25], ["U", "4a", 0, 0, 0], ["P", "4e", 0, 0.6703, 0.25], ["O", "4e", 0, 0.0889, 0.25], ["O", "8f", 0.0939, 0.2312, 0.6435], ["O", "8f", 0.1608, 0.4317, 0.8876]], "relaxed_in": "r²SCAN+U (U = 1 eV on uranium)", "starting_structure": "a calculated one from the Alexandria database"}, "ground_state": {"method": "r²SCAN+U", "program": "our DFT code", "energy_above_hull_meV_per_atom": 31, "magnetic_order": "antiferromagnetic"}, "run_times": {"this_property": ["Our DFT code, r²SCAN+U single point with Bader charges (16 atoms, 160 k-points, spin-polarised): 1.9 min on 16 vCPUs (Intel Xeon)."]}}